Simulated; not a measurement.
{"formula": "GaN", "space_group": "F-43m", "property": "thermal expansion", "method": {"name": "the quasi-harmonic approximation to first order (Grüneisen's relation), by finite displacements in r²SCAN", "program": "Our DFT code for the forces and stresses, with our own scripts for the phonons and their sums", "known_error": "In our test of r²SCAN on 31 insulators without moments, mostly simple and all bonded in three dimensions, the mean coefficient near 300 K was typically 9% from the measured one, and nine in ten were within 20%."}, "notes": ["The phonons are frozen waves at 5 special wavevectors, in supercells of up to 8 atoms, with the crystal pulled and pushed by up to 0.8%.", "The modes and the stiffness are kept as at 0 K, so above 300 K a real crystal's coefficient usually rises further than these do.", "The full quasi-harmonic approximation, which lets the crystal soften as it swells and here, as a simplification, takes each frequency as a straight line in the strain, tends to overshoot in insulators.", "In our test, a finer set of wavevectors typically moved the Grüneisen parameter of a group of modes by under 0.1, but by up to 0.4, and its mean frequency by up to 6%.", "The listed modes are at the volume of 0 K, and their Grüneisen parameters are for pressure from all sides. A single mode's is less sure than a group's, above all at a low frequency.", "Left out are defects, melting and other changes of phase, and any anharmonicity beyond the modes' shift with strain.", "A mean coefficient is over the directions, and at one temperature unless a range is named. The bulk moduli are Reuss's bound. Those at 0 and 300 K are the static lattice's at those temperatures' volumes, so they have only the softening that comes from swelling. The modes are grouped by frequency, and their Grüneisen parameters are weighted by heat capacity. Those, the thermal pressures and any compliances are at the volume of 0 K with zero-point motion, and the mean coefficient is the thermal pressure over three times the modulus there.", "Wavevectors q are in the reciprocal axes of the conventional cell.", "The remaining notes are on the crystal's structure and ground state.", "The gap in r²SCAN is typically 20 to 30% too narrow, by our tests."], "structure": {"cell": {"a": 4.498}, "sites": [["Ga", "4a", 0, 0, 0], ["N", "4c", 0.25, 0.25, 0.25]], "relaxed_in": "r²SCAN", "starting_structure": "a calculated one from the Open Quantum Materials Database"}, "values": {"mean_linear_expansion_at_300_K_1e-6_per_K": 3.8, "mean_linear_expansion_by_temperature_1e-6_per_K": {"100 K": 0.7, "200 K": 2.4, "300 K": 3.8, "400 K": 4.7, "500 K": 5.2, "700 K": 5.6, "1000 K": 5.9, "1300 K": 6.1}, "mean_linear_expansion_from_300_to_1000_K_1e-6_per_K": 5.4, "fully_quasi_harmonic_expansion_at_300_K_1e-6_per_K": 3.9, "mean_gruneisen_parameter_at_300_K": 0.87, "mean_frequency_by_half_of_the_modes_cm-1": {"lower": 213, "upper": 627}, "gruneisen_parameter_by_half_of_the_modes": {"lower": 0.6, "upper": 1.4}, "part_of_mean_expansion_by_half_of_the_modes_1e-6_per_K": {"lower": 1.6, "upper": 2.2}, "thermal_pressure_at_300_K_MPa_per_K": 2.2, "zero_point_swelling_percent_of_volume": 0.69, "volume_at_300_K_Å3_per_atom": 11.47, "density_at_300_K_g_per_cm3": 6.06, "static_bulk_modulus_GPa": 197, "bulk_modulus_at_0_K_GPa": 192, "bulk_modulus_at_300_K_GPa": 191, "heat_capacity_at_constant_pressure_at_300_K_J_per_K_mol_atoms": 17.6, "specific_heat_at_300_K_J_per_g_K": 0.421, "calculated_wavevectors": [{"at": "q = (1/4, 1/4, 1/4)", "percent_of_zone": 12.5, "modes_as_cm-1_and_gruneisen_parameter": [[106, -0.1], [106, -0.1], [238, 1.13], [555, 1.53], [555, 1.53], [712, 1.19]]}, {"at": "q = (1/2, 0, 0)", "percent_of_zone": 12.5, "modes_as_cm-1_and_gruneisen_parameter": [[151, 0.3], [151, 0.3], [233, 1.13], [579, 1.49], [579, 1.49], [711, 1.18]]}, {"at": "q = (3/4, 1/4, 1/4)", "percent_of_zone": 37.5, "modes_as_cm-1_and_gruneisen_parameter": [[175, 0.13], [215, 0.66], [307, 1.07], [587, 1.52], [620, 1.42], [685, 1.27]]}, {"at": "q = (1/2, 1/2, 0)", "percent_of_zone": 25.0, "modes_as_cm-1_and_gruneisen_parameter": [[150, -0.1], [215, 0.73], [282, 1.14], [568, 1.55], [621, 1.41], [690, 1.24]]}, {"at": "W", "percent_of_zone": 12.5, "modes_as_cm-1_and_gruneisen_parameter": [[210, 0.68], [245, 0.56], [299, 1.13], [616, 1.47], [631, 1.38], [673, 1.31]]}]}, "measured": ["Measured on GaN (hexagonal, P63mc): bulk modulus 188 GPa.", "Measured on GaN (hexagonal, P63mc): bulk modulus 210 GPa (Voigt average of measured single-crystal stiffnesses).", "Measured on GaN (wurtzite, P63mc): bulk modulus 210 GPa (Brillouin scattering).", "Measured: density 6.095 g/cm³ (zincblende).", "Measured on GaN (wurtzite, P63mc): heat capacity 36.8 J/(mol K), or 18.4 J/(K·mol of atoms) (300 K).", "Measured on GaN (P63mc): heat capacity 35.4 J/(mol K), or 17.7 J/(K·mol of atoms) (single crystal, 298 K, DSC).", "Measured on GaN (P63mc): heat capacity 35.2 J/(mol K).", "Measured on GaN (P63mc): linear thermal expansion coefficient 5.6 10⁻⁶/K.", "Measured on GaN (2H, P63mc): linear thermal expansion coefficient 5.6 10⁻⁶/K.", "Measured on GaN (P63mc): volume 11.52 Å³/atom (diffraction)."], "ground_state": {"method": "r²SCAN", "program": "our DFT code", "energy_above_hull_meV_per_atom": 7, "magnetic_order": "none"}, "repeats": [{"of": "quasi-harmonic phonons", "report": ["Thermal expansion, quasi-harmonic to first order, in VASP with r²SCAN: our DFT code's values, corrected by the difference between the two codes, each about its own structure, at one special wavevector. At 300 K the mean linear coefficient is 3.8 × 10⁻⁶/K. At that temperature the mean Grüneisen parameter is 0.86, and the thermal pressure coefficient 2.18 MPa/K. From 300 to 1000 K the mean linear expansion averages 5.3 × 10⁻⁶/K. The bulk modulus at 300 K is 189.5 GPa. Any modes with a negative Grüneisen parameter cancel 2% of what the rest adds.", "VASP ran the phonons at one special wavevector, not at our DFT code's own set, and its values are our DFT code's, corrected by the difference between the two codes there."], "run_times": {"this_calculation": ["Our DFT code, r²SCAN single point, 2 runs (4 atoms, 480 k-points): 13 s each on 4 vCPUs (Intel Xeon)."]}}], "notes_on_the_results": {"notes": ["The wavevectors were chosen by the learned potentials PET-OMAD and PET-MAD, which give 4.3 and 4.1 × 10⁻⁶/K for the mean coefficient, on structures that the potentials relaxed and DFT didn't. In our tests such a set typically missed a denser one's mean coefficient by 1%, and one time in ten by 4%.", "Modes with a negative Grüneisen parameter cancel 2% of what the rest adds to the mean coefficient.", "In DFT the crystal has no imaginary mode at the wavevectors that were calculated for these numbers, near the volume that zero-point motion gives it. It is stable throughout the zone in the learned potentials PET-OMAD, PET-MAD and PET-OMat, on structures that the potentials relaxed and DFT didn't.", "A separate calculation of its harmonic spectrum, by frozen waves, found no imaginary mode at its own wavevectors.", "The remaining notes are on the crystal's structure and ground state.", "The crystal lies 7 meV per atom above another structure of this formula, one from the Materials Project in space group P6_3mc."]}, "run_times": {"this_property": ["The learned potential PET-OMAD, relaxation, and quasi-harmonic phonons in supercells (2-atom unit cell): 39 s on 4 vCPUs (AMD EPYC).", "The learned potential PET-MAD, relaxation, and quasi-harmonic phonons in supercells (2-atom unit cell): 48 s on 4 vCPUs (AMD EPYC).", "The learned potential PET-OMat, relaxation, and quasi-harmonic phonons in supercells (2-atom unit cell): 28 s on 4 vCPUs (AMD EPYC).", "Our DFT code, r²SCAN single point, 26 runs: from 4 s (2 atoms, 10×10×10 k-mesh) to 61 s (8 atoms, 280 k-points) on 4 vCPUs (Intel Xeon), summing to 18 min.", "Together these used 78 vCPU-minutes."]}}